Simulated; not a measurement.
{"formula": "BaAgGa2Al", "space_group": "I-4m2", "property": "orbital make-up of the electronic states", "method": {"name": "r²SCAN, with Löwdin's projections of the states", "program": "our DFT code", "known_error": "In our tests on 61 crystals, our DFT code and VASP agreed within 0.05 eV on a centre and 1 point on a share nine times in ten, but another choice of orbitals often changes a share by 10 to 60% of itself, and typically moves a centre by 0.1 eV, or by 0.3 for an early metal's d and 0.7 for a metal's p."}, "notes": ["Our DFT code projects the states on free atoms' orbitals, made orthogonal by Löwdin's method, and our own script averages over energy, so counts and shares are approximate.", "A shell's centre is the mean energy of the middle 80% of its filled states, over all its element's atoms, and its marks are the means around their 10% and 90% points. Its count includes its share of the bonds, so a formally empty shell has one too.", "Energies are from the Fermi level, and states are counted down to −12 eV, or −17 for Ba 5p, Ga 4s, Ga 4p and Al 3p. A shell may have gaps between its marks, so its centre is a mean and needn't be a level. Weight in a distant band can pull a mark far out, and the centre too.", "Densities of states are of both spins, and are converged to about 5%, except beside narrow peaks and in dips. Those at the Fermi level are averaged over about 0.1 eV, so beside a steep edge they take in its tail.", "The rest of the states lies in shells that aren't named, such as most elements' outer s, or in no orbital, as between the atoms. Most metals' empty p shells aren't projected on, so their neighbours' counts and shares take in part of that weight.", "The empty d shell of Ba is projected on for the shares, and not for the counts.", "The d shell of Ba is wide enough to take in part of the neighbours' states, so its weight at the Fermi level can be too high.", "These states are calculated without spin–orbit coupling, which would split Ba 5p."], "values": {"filled_shells": {"Ba 5p": {"electrons_per_atom": 5.9, "centre_eV": -13.35, "lower_mark_eV": -13.5, "upper_mark_eV": -12.1}, "Ag 4d": {"electrons_per_atom": 9.8, "centre_eV": -5.0, "lower_mark_eV": -5.8, "upper_mark_eV": -4.0}, "Ga 4s": {"electrons_per_atom": 1.3, "centre_eV": -6.32, "lower_mark_eV": -8.2, "upper_mark_eV": -2.1}, "Ga 4p": {"electrons_per_atom": 2.6, "centre_eV": -2.36, "lower_mark_eV": -7.0, "upper_mark_eV": -0.3}, "Al 3p": {"electrons_per_atom": 2.3, "centre_eV": -3.13, "lower_mark_eV": -7.9, "upper_mark_eV": -0.7}}, "states_at_the_fermi_level_per_eV_per_atom": 0.37, "mean_states_per_eV_per_atom_in_ranges_from_the_fermi_level": {"−1.5 to 0 eV": 0.48, "−0.3 to 0 eV": 0.41, "0 to 0.3 eV": 0.38, "0 to 1.5 eV": 0.27}, "shares_at_the_fermi_level_percent": {"Ga 4p": 48, "Ba 5d": 25, "Al 3p": 11, "Ga 4s": 4, "Ag 4d": 3, "the rest": 9}, "states_at_the_fermi_level_per_eV_per_atom_of_its_element": {"Ba 5d": 0.47, "Ag 4d": 0.062, "Ga 4s": 0.034, "Ga 4p": 0.45, "Al 3p": 0.2}}, "structure": {"cell": {"a": 4.509, "c": 11.248}, "sites": [["Ba", "2a", 0, 0, 0], ["Ag", "2c", 0, 0.5, 0.25], ["Ga", "4e", 0, 0, 0.3804], ["Al", "2d", 0, 0.5, 0.75]], "relaxed_in": "r²SCAN", "starting_structure": "a calculated one from the Alexandria database"}, "ground_state": {"method": "r²SCAN", "program": "our DFT code", "energy_above_hull_meV_per_atom": 32, "magnetic_order": "none"}, "notes_on_the_results": {"notes": ["Within 1.5 eV of the Fermi level the density of states, per eV and atom and averaged over about 0.1 eV, is highest (0.76) at −0.45 eV. It stays above half of that from −0.68 to −0.08 eV. Within 1.5 eV of the Fermi level it is lowest (0.16) at +0.95 eV."]}, "run_times": {"this_property": ["Our DFT code, r²SCAN single point with density of states, 2 runs (5 atoms, 9×9×9 k-mesh, 16×16×16 k-mesh for the density of states): 60 to 63 s each on 4 vCPUs (AMD EPYC).", "Of these, the runs added for the analysis of the shells (methods run: r²SCAN) used 4.0 vCPU-minutes.", "Of these, the runs added for the analysis of the Fermi level (methods run: r²SCAN) used 4.2 vCPU-minutes.", "A calculation may also rest on runs that weren't added for it."]}}